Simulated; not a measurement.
{"formula": "Li6TeO6", "space_group": "R-3", "property": "relaxed structure and formation energy", "method": {"name": "r²SCAN", "program": "dft", "known_error": "On oxides and halides in our tests, it missed measured formation enthalpies by 0.07 eV per atom and volumes by 1% on average. Its competing phases and elements may have used any of our builds. Put on one zero, their energies agreed within 0.13 meV per atom in nine of ten, but about one magnetic run in fifty ended in another state."}, "notes": ["The values with spin–orbit coupling rest on a further run, with no atom moved. All the others leave it out.", "The hull is built from a list of measured and predicted phases of these elements, in the same method. Most of those were relaxed by a learned potential and then loosely by DFT, which in a few left the potential's cell as it was.", "The formation energy is relative to bcc Li, trigonal Te and O₂ molecules.", "The gap in r²SCAN is typically 20 to 30% too narrow, by our tests."], "caution": "Some of these results are doubtful; see the notes after them.", "structure": {"cell": {"a": 7.885, "c": 6.955}, "sites": [["Li", "18f", 0.0935, 0.3988, -0.0068], ["Te", "3a", 0, 0, 0], ["O", "18f", 0.1086, 0.6034, 0.8262]], "relaxed_in": "r²SCAN", "before_relaxation": {"source": "a calculated one from the Alexandria database", "space_group": "R-3", "cell": {"a": 8.203, "c": 7.294}, "sites": [["Li", "18f", 0.0085, 0.3552, 0.0003], ["Te", "3a", 0, 0, 0], ["O", "18f", 0.101, 0.5543, 0.8141]]}}, "values": {"formation_energy_eV_per_atom": -1.961, "energy_above_hull_meV_per_atom": 0, "cohesive_energy_eV_per_atom": 4.17, "band_gap_eV": 3.9, "gap_is_direct": false, "least_direct_gap_eV": 4.1, "density_g_per_cm3": 3.53, "volume_Å3_per_atom": 9.6, "magnetic_order": "none", "formation_energy_with_spin_orbit_eV_per_atom": -1.956, "band_gap_with_spin_orbit_eV": 3.9, "least_direct_gap_with_spin_orbit_eV": 4.11, "dimensions_of_bonding": 3, "is_polar": false, "nearest_neighbours_Å": {"Te–O": 1.93, "Li–O": 1.94}, "neighbours": {"Li": "5 O (4 at 1.94 to 2.06 and 1 at 2.40 Å) [distorted LiO₅ square pyramid]", "Te": "6 O at 1.93 Å [TeO₆ octahedron]", "O": "1 Te at 1.93 Å and 5 Li (4 at 1.94 to 2.06 and 1 at 2.40 Å)"}, "shortest_distances_of_other_pairs_Å": {"Li–Li": 2.58}, "lowest_mixture_of_other_formulas": [{"formula": "Li4TeO5", "space_group": "P-1", "share_of_atoms": 0.769, "formation_energy_eV_per_atom": -1.907, "structure_is_from": "the Materials Project"}, {"formula": "Li2O", "space_group": "Fm-3m", "share_of_atoms": 0.231, "formation_energy_eV_per_atom": -1.982, "structure_is_from": "the Materials Project"}], "energy_above_that_mixture_meV_per_atom": -37}, "measured": ["Measured at an unlisted temperature: a = 7.920 Å and c = 6.964 Å (Wisser and Hoppe, Zeitschrift für anorganische und allgemeine Chemie 573, 133, 1989; COD 1536623). The relaxed volume is 1.0% smaller. In the measured cell, the relaxed fractional coordinates put every atom within 0.03 Å of its measured place.", "Measured: volume 9.69 Å³/atom (diffraction).", "Measured: volume 9.70 Å³/atom (diffraction)."], "notes_on_the_results": {"notes": ["DFT reaches this structure both by itself and after a learned potential has taken the relaxation's first steps. No distortion of lower symmetry was looked for, except any that an order of spins or orbitals brings, so the crystal may be unstable against one.", "The crystal's relaxation moved far from the starting structure.", "Through its 5 O, Li shares edges with 6 Li and 2 Te, and corners with 8 Li (Li–O–Li 101 to 174°) and 1 Te. Through its 6 O, Te shares edges with 12 Li, and corners with 6 Li.", "Learned potentials relaxed some other structures of this formula and put them higher, and DFT didn't calculate them, so one may still be lower.", "The relaxed crystal is itself among the listed phases, one from the Materials Project, and the Materials Project or the COD lists a sample in its space group.", "No moments survive from a start with parallel spins.", "The band gap is indirect, from a point near k = (0.63, 0.25, 0) to Γ. The least direct gap lies at Γ. Here k is in the reciprocal axes of the conventional cell."]}, "run_times": {"relaxation_and_ground_state": ["The learned potential PET-MAD, first guess at the structure, which DFT may not use (13 atoms): 8 s on 4 vCPUs (AMD EPYC).", "r²SCAN single point, 4 runs (13 atoms): from 5 s (54 k-points) to 16 s (80 k-points, spin-polarised) on 4 vCPUs (Intel Xeon), summing to 49 s.", "r²SCAN relaxation, 2 runs (13 atoms): 9 s (100 k-points, 4 steps) and 13 s (54 k-points, 9 steps) on 4 vCPUs (Intel Xeon).", "r²SCAN single point with band energies, 2 runs (13 atoms, 100 k-points): 9 s (bands at 22 k-points) and 12 s (bands at 91 k-points) on 4 vCPUs (Intel Xeon).", "r²SCAN+SOC single point with band energies (13 atoms, 54 k-points, bands at 10 k-points): 8 s on 16 vCPUs (Intel Xeon).", "Together these used 8.8 vCPU-minutes."]}}